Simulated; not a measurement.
{"formula": "SrNiO3", "space_group": "P6_3/mmc", "property": "Seebeck coefficient against doping and temperature", "of": {"carriers": "holes"}, "method": {"name": "Boltzmann equation at a constant relaxation time, on r²SCAN+U's bands with spin–orbit coupling", "program": "The DFT code and BoltzTraP2 26.3.1", "known_error": "In our only tests with gaps over 1 eV in r²SCAN, on three oxides and TiCoSb, whose gaps reach 2.2 eV, it fell short of all 14 measured coefficients, typically by a third."}, "notes": ["BoltzTraP2 interpolated the bands from 109 k-points that symmetry leaves distinct, and misses further points near the edges by about 3 meV.", "Each mass is that of one parabolic band with as many holes and the same conductivity or Seebeck coefficient.", "The values without an axis are for grains of all orientations side by side.", "While one sign of carrier conducts, the coefficient depends on how the relaxation time changes with energy, and not on its length. The second set of values has scattering in proportion to the density of states, which in doped crystals missed measurements by more, nearly always falling short, and sometimes had the wrong sign.", "Doping only moves the Fermi level in the static crystal's bands, which is crude at 10²¹ per cm³. Phonon drag and polarons are left out, and whether the crystal can be so doped or so heated isn't calculated.", "The remaining notes are on the crystal's structure and ground state.", "In a compound of low-spin Fe, Co or Ni without moments, the gap in r²SCAN+U can be too wide as well as too narrow."], "caution": "Some of these results are doubtful; see the notes after them.", "values": {"net_doping_per_cm3": [1e+18, 1e+19, 1e+20, 1e+21], "seebeck_coefficient_microvolt_per_K": {"300 K": [577, 380, 191, 50], "600 K": [675, 477, 283, 126], "900 K": [768, 570, 375, 206]}, "seebeck_coefficient_with_scattering_by_density_of_states_microvolt_per_K": {"300 K": [525, 329, 147, 4], "600 K": [611, 413, 219, 42], "900 K": [676, 478, 281, 96]}, "seebeck_coefficient_by_axis_microvolt_per_K": {"a": {"300 K": [576, 378, 189, 47], "600 K": [673, 475, 281, 128], "900 K": [770, 572, 378, 211]}, "c": {"300 K": [583, 386, 198, 57], "600 K": [680, 482, 288, 122], "900 K": [761, 563, 368, 192]}}, "conductivity_over_relaxation_time_1e18_per_ohm_m_s": {"300 K": [0.014, 0.14, 1.4, 11], "600 K": [0.012, 0.12, 1.2, 8.8], "900 K": [0.008, 0.08, 0.78, 6.5]}, "conductivity_over_relaxation_time_by_axis_1e18_per_ohm_m_s": {"a": {"300 K": [0.017, 0.17, 1.6, 12], "600 K": [0.014, 0.13, 1.3, 9.8], "900 K": [0.0091, 0.091, 0.89, 7.4]}, "c": {"300 K": [0.01, 0.1, 1.0, 9.2], "600 K": [0.0087, 0.087, 0.85, 6.8], "900 K": [0.0059, 0.059, 0.57, 4.7]}}, "undoped_seebeck_coefficient_microvolt_per_K": {"900 K": -77}, "undoped_seebeck_coefficient_with_scattering_by_density_of_states_microvolt_per_K": {"900 K": 603}, "undoped_seebeck_coefficient_by_axis_microvolt_per_K": {"a": {"900 K": 151}, "c": {"900 K": -464}}, "undoped_conductivity_over_relaxation_time_1e18_per_ohm_m_s": {"900 K": 0.00023}, "undoped_conductivity_over_relaxation_time_by_axis_1e18_per_ohm_m_s": {"a": {"900 K": 0.00022}, "c": {"900 K": 0.00026}}, "undoped_carriers_of_each_sign_per_cm3": {"900 K": 1.4e+16}, "fermi_level_below_the_valence_band_top_eV": {"300 K": [-0.11, -0.05, 0.02, 0.17], "600 K": [-0.28, -0.16, -0.03, 0.13], "900 K": [-0.5, -0.32, -0.14, 0.06]}, "conductivity_mass_in_electron_masses": {"300 K": [1.9, 2.0, 2.0, 2.5], "600 K": [2.4, 2.4, 2.4, 3.2], "900 K": [3.5, 3.5, 3.6, 4.3]}, "seebeck_mass_in_electron_masses": {"300 K": [1.9, 1.9, 1.9, 1.7], "600 K": [2.0, 2.0, 2.1, 2.4], "900 K": [2.8, 2.8, 2.9, 3.4]}, "highest_power_factor_over_relaxation_time_1e10_W_per_m_K2_s": {"300 K": 5.5, "600 K": 14, "900 K": 28}, "doping_at_that_power_factor_per_cm3": {"300 K": 2e+20, "600 K": 1e+21, "900 K": 1e+21}, "seebeck_coefficient_at_that_power_factor_microvolt_per_K": {"300 K": 146, "600 K": 126, "900 K": 206}, "gap_of_these_bands_eV": 1.75}, "structure": {"cell": {"a": 5.379, "c": 4.734}, "sites": [["Sr", "2c", "1/3", "2/3", 0.25], ["Ni", "2a", 0, 0, 0], ["O", "6h", 0.8459, 0.6918, 0.25]], "relaxed_in": "r²SCAN+U (U = 2.4 eV on Ni)", "starting_structure": "a calculated one from the Materials Cloud three-dimensional crystals database, as copied in the data set Massive Atomic Diversity"}, "ground_state": {"method": "r²SCAN+U", "program": "dft", "energy_above_hull_meV_per_atom": 17, "magnetic_order": "none"}, "notes_on_the_results": {"notes": ["The bands have a gap of 1.76 eV, against a gap of 1.75 eV without spin–orbit coupling.", "Within 0.3 eV of their top, the valence bands have maxima at Γ (one valley).", "The undoped values hang on the gap, and the coefficient above all on the assumption that electrons and holes have the same relaxation time. At 900 K the two sets disagree even in its sign, so the bands alone don't settle it. At 900 K they hold only for a perfect crystal, since a real one's defects can outnumber so few carriers. At 900 K the coefficient can be tens of μV/K off, since the sums count no state over 18 kT from the Fermi level. At 300 and 600 K the gap is too wide for the sums to give them.", "The highest power factor is sought among the dopings of 10¹⁷ to 10²¹ per cm³ that give the coefficient the carriers' own sign, and leave the Fermi level within 0.5 eV of the gap. At 600 and 900 K it is still rising at one of those limits.", "The remaining notes are on the crystal's structure and ground state.", "The crystal lies 17 meV per atom above another structure of this formula, one from our own calculations in space group Pnma."]}, "run_times": {"this_property": ["r²SCAN+U+SOC single point with band energies, 3 runs (10 atoms, 5×5×5 k-mesh): from 13 s (bands at 21 k-points) to 21 s (bands at 88 k-points) on 16 vCPUs (AMD EPYC), summing to 48 s.", "BoltzTraP2, band interpolation and Boltzmann transport (10 atoms, 12 bands, 109 irreducible k-points): 9 s on 4 vCPUs (AMD EPYC).", "BoltzTraP2, band interpolation and search for valleys (10 atoms, 12 bands, 109 irreducible k-points): 5 s on 4 vCPUs (AMD EPYC).", "Together these used 14 vCPU-minutes."]}}